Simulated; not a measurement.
{"formula": "K2MgNp2S6", "space_group": "C2/m", "property": "Mössbauer parameters", "of": {"nucleus": "237Np"}, "method": {"name": "r²SCAN+rVV10", "program": "dft", "known_error": "In our tests its isomer shifts missed 6 measured ones by 6 mm/s on average, of a range of 92."}, "notes": ["The parameters are for atoms at rest. They are calculated with harder PAW data than usual. Velocities are for the γ ray of 59.54 keV. The coupling is eQVzz, for the ground level's tabulated quadrupole moment Q of +3886 mb (Stone, IAEA, INDC(NDS)-0833, 2021).", "The isomer shift is against NpAl₂, from the density at the nucleus by a straight line that is fitted to the measured shifts of 6 sites. So few sites, of which only one is in a metal, make the known error itself unsure. The one of Np(VI) was missed by 16 mm/s when it was left out of the fit. We haven't compared this nucleus's calculated couplings with measured ones.", "Spin–orbit coupling is left out, which can move the gradients at and beside Np. In our tests it moved some heavy elements' by next to nothing, and Bi's in Bi₂Se₃ by over half.", "The gradients are those of the magnetic state, whose order, uneven filling of the orbitals or slight distortion can give a site a gradient or an asymmetry that the structure's symmetry forbids.", "The remaining notes are on the crystal's structure and ground state.", "A partly filled 5f shell has several states in r²SCAN, and a calculation can end in one that is up to 0.1 eV per atom above the lowest, with another gap and another ranking of the magnetic orders.", "The ground state's moments on neptunium are the spins alone, without the orbital moments that spin–orbit coupling brings. The real moments on neptunium, and their order, may be quite different, or they may vanish.", "r²SCAN puts the filled 5f levels of neptunium too high and the empty ones too low, so the real gap may be much wider than r²SCAN's.", "With spin–orbit coupling a gap in r²SCAN+rVV10 is usually too narrow, so it needn't be nearer the real one than the gap without.", "r²SCAN+rVV10 can choose the wrong magnetic order, or give one to a crystal that really has none."], "values": {"sites": {"Np": {"isomer_shift_mm_per_s": -5, "quadrupole_coupling_mm_per_s": null}}}, "structure": {"cell": {"a": 6.825, "b": 11.831, "c": 7.709, "beta": 106.79}, "sites": [["K", "4g", 0, 0.1643, 0], ["Mg", "2c", 0, 0, 0.5], ["Np", "4h", 0, 0.334, 0.5], ["S", "4i", 0.2623, 0, 0.3065], ["S", "8j", 0.23, 0.1673, 0.6963]], "relaxed_in": "r²SCAN+rVV10", "starting_structure": "a calculated one from the Alexandria database"}, "ground_state": {"method": "r²SCAN+rVV10", "program": "dft", "energy_above_hull_meV_per_atom": 30, "magnetic_order": "antiferromagnetic"}, "notes_on_the_results": {"notes": ["At Np the calculation gives a quadrupole coupling eQVzz of −3.09 mm/s, from Vzz = −1.58 at 51° to its shortest bond (to S) and η = 0.70, with Vzz in 10²¹ V/m².", "No quadrupole coupling is given as a value, since the f shell may be partly filled, and this calculation can't be relied on for which of its orbitals are filled.", "No hyperfine field is given, since at Np it usually comes mostly from the 5f electrons' orbital moment, which needs spin–orbit coupling."]}, "run_times": {"this_property": ["r²SCAN+rVV10 single point with electric field gradients (22 atoms, 90 k-points, spin-polarised, 800 eV cutoff): 3.5 min on 16 vCPUs (AMD EPYC)."]}}